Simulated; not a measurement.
{"formula": "RbNa2LaCl6", "space_group": "R3", "property": "refractive index and optical absorption", "method": {"name": "r²SCAN+rVV10 by independent particles, moved to HSE06's gap, without excitons, local fields, phonons or spin–orbit coupling", "program": "dft", "known_error": "In our tests on 54 crystals with direct gaps over 1.2 eV, it missed the refractive index measured below the gap by 3% on average, while Abbe numbers were about a quarter too high, and absorption near the edge was often only half the measured."}, "notes": ["r²SCAN+rVV10 misplaces the f levels of La, so the transitions from or to them are unreliable.", "The onsets rest on HSE06's gap, which is too narrow in such halides, and leave out excitons, which lower a real edge and so take back part of that error. In our tests on five, that gap lay from 1.5 eV under the measured edge of absorption to 0.3 above it.", "Coordinates of k are in the reciprocal axes of the conventional cell.", "The remaining notes are on the crystal's structure and ground state.", "The gap of a halide in r²SCAN+rVV10 is typically 25 to 35% too narrow, by our tests."], "caution": "Some of these results are doubtful; see the notes after them.", "values": {"refractive_index_at_long_wavelengths": 1.61, "electronic_permittivity": 2.58, "refractive_index_at_589_nm": 1.62, "refractive_index_at_589_nm_by_polarisation": {"across c": 1.63, "along c": 1.62}, "birefringence_at_long_wavelengths": 0.006, "birefringence_at_589_nm": 0.006, "abbe_number": 50, "onset_of_direct_absorption_at_1_per_μm_eV": 6.74, "onset_above_band_gap_eV": 0.06, "onset_of_direct_absorption_at_10_per_μm_eV": 6.82, "direct_absorption_at_589_nm_per_μm": 0, "efficiency_of_an_ideal_solar_cell_0.5_μm_thick_by_direct_absorption_percent": 0.0}, "structure": {"cell": {"a": 7.25, "c": 19.152}, "sites": [["Rb", "3a", 0, 0, 0], ["Na", "3a", 0, 0, 0.2133], ["Na", "3a", 0, 0, 0.7255], ["La", "3a", 0, 0, 0.5249], ["Cl", "9b", 0.0205, 0.3415, 0.7957], ["Cl", "9b", 0.0977, 0.7469, 0.2909]], "relaxed_in": "r²SCAN+rVV10", "starting_structure": "a calculated one from the Alexandria database"}, "ground_state": {"method": "r²SCAN+rVV10", "program": "dft", "energy_above_hull_meV_per_atom": 66, "magnetic_order": "none"}, "notes_on_the_results": {"notes": ["Every transition is moved up by 1.64 eV, which makes the least direct gap 6.71 eV, as in HSE06. The band gap in HSE06 is 6.68 eV, and without phonons nothing is absorbed between the two.", "The transition across r²SCAN+rVV10's least direct gap, at a point near k = (0, 0.39, 0.61), is forbidden or nearly so: its Kane energy 2|p|²/m is under 0.01 eV. The first transition at that point whose mean Kane energy is 1 eV or more lies 1.79 eV higher.", "The polarisations' onsets lie close together: their spread, from where one reaches 1 per μm to where all do, is 0.03 eV.", "Up to 14 eV, the mean ε₂, smoothed by 0.1 eV, has peaks of 0.97 at 7.0 eV, 3.0 at 8.3 eV and 3.3 at 9.9 eV.", "Spin–orbit coupling, which is left out, narrows the band gap by 0.09 eV, and may move the onsets by as much."]}, "run_times": {"this_property": ["HSE06 single point with band energies (10 atoms, 25 k-points, bands at 4 k-points): 27 s on 16 vCPUs (Intel Xeon).", "r²SCAN+rVV10 single point with independent-particle optics (10 atoms, 4×4×4 k-mesh, 104 bands, k·p interpolation between the k-points): 57 s on 4 vCPUs (Intel Xeon).", "r²SCAN+rVV10 single point with independent-particle optics (10 atoms, 4×4×4 k-mesh, 1 k-point for the optics, 41 empty bands): 58 s on 4 vCPUs (Intel Xeon).", "Together these used 15 vCPU-minutes."]}}